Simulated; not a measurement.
{"material": "amorphous Ta₀.₈Nb₀.₂O₂.₅ on GaN", "family": "amorphous insulators on GaN and silicon carbide", "design": {"channel": "GaN", "host": "Ta", "guest": "Nb", "share": 0.2, "nitrogen": 0}, "what": "one periodic stack of amorphous Ta₀.₈Nb₀.₂O₂.₅ and GaN(0001), with two interfaces", "formula": "Ga120Nb6Ta24H18N120O84", "method": "Quenched from the melt with the learned potential PET-MAD, and partly relaxed in r²SCAN with the channel's inner planes held. The barriers use this stack's line-up, HSE06 edges for the channel, and dielectric-dependent PBE0 edges for the vibrating glass. The channel is two mirrored halves, whose backs are capped with hydrogen and face each other across a gap.", "check_against_measurements": {"summary": "Barriers for holes were compared with 18 photoemission values from three groups, mostly of simple oxides on GaN. A change of insulator within one group's values was 0.63 eV off, against 1.03 eV for predicting no change, but among the metal oxides alone it was hardly better than predicting no change. Barriers for electrons failed the same check (1.6 eV off, no better than no change), and oxynitrides, the interface's own dipole and the other properties are unchecked.", "properties": {"barrier for holes": {"bar": "missed, with an error in a change of 0.63 eV, where 0.5 was allowed and predicting no change gives 1.03", "least_change_taken_as_resolved": "0.65 eV"}}, "failed": {"barrier for electrons": "an error in a change of 1.63 eV, against a bar of 0.50 and 1.60 for predicting no change"}}, "known_limit": "Against 12 measured cases on GaN and SiC, ten of this method's conduction edges were within about 0.8 eV, as often high as low. MgO's was about 3 eV too low, and that of an oxide of Al and Ti 1.5 eV too high. So a change in the barrier for electrons between insulators was no better than predicting none.", "caveats": ["By our own rule, a cell is partly crystallised if its cations' strongest Bragg peak is over half a perfect crystal's. Glassy ones have 0.15 to 0.4 of it, and some lie between.", "The hybrid's gaps of these glasses can miss those of real films by about 2 eV either way. Silica's is 9.9 eV against a measured 8.9 (Afanas'ev and Stesmans, 2000), and MgO's barriers on GaN are 2.3 eV for holes and 0.1 for electrons, against a measured 1.2 and 2.8 (Supardan and colleagues, 2019)."], "against_photoemission": "This very pair wasn't compared. In the check's Ta₂O₅ on GaN, the insulator's conduction edge over the channel's valence edge is 0.78 eV above one group's measured value, and the barrier for holes is 0.44 eV above one group's measured value. This design may miss by another amount.", "quench_ps": 13.8, "partly_crystallised": false, "strongest_bragg_peak_of_the_cations": 0.32, "barriers_ev": {"electrons": 1.269, "holes": 1.116}, "r2scan_gap_at_one_k_point_ev": 2.33, "largest_force_left_ev_angstrom": 0.211, "structure_from_learned_potential": {"lattice_angstrom": [[9.567, 5.524, 0.0], [-9.567, 5.524, 0.0], [0.0, 0.0, 47.205]], "sites_fractional": [["Ga", 0.9968, 0.4984, 0.5948], ["Ga", 0.165, 0.8308, 0.5942], ["Ga", 0.0062, 0.0018, 0.5963], ["Ga", 0.1719, 0.3288, 0.5956], ["Ga", 0.3351, 0.6676, 0.5917], ["Ga", 0.3367, 0.1664, 0.5939], ["Ga", 0.506, 0.5057, 0.5958], ["Ga", 0.6712, 0.8378, 0.5892], ["Ga", 0.5019, 0.9978, 0.5938], ["Ga", 0.6657, 0.3311, 0.5933], ["Ga", 0.8352, 0.6697, 0.5941], ["Ga", 0.8361, 0.1663, 0.5932], ["N", 0.164, 0.6637, 0.5809], ["N", 0.3339, 0.9973, 0.5811], ["N", 0.1698, 0.1637, 0.5803], ["N", 0.3359, 0.4987, 0.5818], ["N", 0.5023, 0.8353, 0.5789], ["N", 0.5007, 0.3365, 0.5813], ["N", 0.6692, 0.6677, 0.5796], ["N", 0.8432, 0.0048, 0.5801], ["N", 0.6678, 0.1646, 0.58], ["N", 0.8309, 0.5008, 0.5808], ["N", 0.0011, 0.835, 0.5807], ["N", 0.0065, 0.3349, 0.5817], ["Ga", 0.1655, 0.6662, 0.5394], ["Ga", 0.3331, 0.9995, 0.5395], ["Ga", 0.1665, 0.1658, 0.5395], ["Ga", 0.3338, 0.4989, 0.5398], ["Ga", 0.5, 0.8342, 0.5382], ["Ga", 0.4999, 0.3341, 0.5396], ["Ga", 0.6669, 0.6655, 0.5388], ["Ga", 0.8364, 0.0017, 0.5389], ["Ga", 0.6667, 0.1661, 0.539], ["Ga", 0.8331, 0.5005, 0.5394], ["Ga", 1.0, 0.8342, 0.5396], ["Ga", 0.0017, 0.3341, 0.5399], ["N", 0.0, 0.5, 0.5258], ["N", 0.1667, 0.8333, 0.5258], ["N", 0.0, 0.0, 0.5258], ["N", 0.1667, 0.3333, 0.5258], ["N", 0.3333, 0.6667, 0.5258], ["N", 0.3333, 0.1667, 0.5258], ["N", 0.5, 0.5, 0.5258], ["N", 0.6667, 0.8333, 0.5258], ["N", 0.5, 0.0, 0.5258], ["N", 0.6667, 0.3333, 0.5258], ["N", 0.8333, 0.6667, 0.5258], ["N", 0.8333, 0.1667, 0.5258], ["Ga", 0.0, 0.5, 0.4843], ["Ga", 0.1667, 0.8333, 0.4843], ["Ga", 0.0, 0.0, 0.4843], ["Ga", 0.1667, 0.3333, 0.4843], ["Ga", 0.3333, 0.6667, 0.4843], ["Ga", 0.3333, 0.1667, 0.4843], ["Ga", 0.5, 0.5, 0.4843], ["Ga", 0.6667, 0.8333, 0.4843], ["Ga", 0.5, 0.0, 0.4843], ["Ga", 0.6667, 0.3333, 0.4843], ["Ga", 0.8333, 0.6667, 0.4843], ["Ga", 0.8333, 0.1667, 0.4843], ["N", 0.1667, 0.6667, 0.4708], ["N", 0.3333, 1.0, 0.4708], ["N", 0.1667, 0.1667, 0.4708], ["N", 0.3333, 0.5, 0.4708], ["N", 0.5, 0.8333, 0.4708], ["N", 0.5, 0.3333, 0.4708], ["N", 0.6667, 0.6667, 0.4708], ["N", 0.8333, 1.0, 0.4708], ["N", 0.6667, 0.1667, 0.4708], ["N", 0.8333, 0.5, 0.4708], ["N", 0.0, 0.8333, 0.4708], ["N", 1.0, 0.3333, 0.4708], ["Ga", 0.1667, 0.6667, 0.4293], ["Ga", 0.3333, 1.0, 0.4293], ["Ga", 0.1667, 0.1667, 0.4293], ["Ga", 0.3333, 0.5, 0.4293], ["Ga", 0.5, 0.8333, 0.4293], ["Ga", 0.5, 0.3333, 0.4293], ["Ga", 0.6667, 0.6667, 0.4293], ["Ga", 0.8333, 1.0, 0.4293], ["Ga", 0.6667, 0.1667, 0.4293], ["Ga", 0.8333, 0.5, 0.4293], ["Ga", 0.0, 0.8333, 0.4293], ["Ga", 1.0, 0.3333, 0.4293], ["N", 0.0, 0.5, 0.4158], ["N", 0.1667, 0.8333, 0.4158], ["N", 0.0, 0.0, 0.4158], ["N", 0.1667, 0.3333, 0.4158], ["N", 0.3333, 0.6667, 0.4158], ["N", 0.3333, 0.1667, 0.4158], ["N", 0.5, 0.5, 0.4158], ["N", 0.6667, 0.8333, 0.4158], ["N", 0.5, 0.0, 0.4158], ["N", 0.6667, 0.3333, 0.4158], ["N", 0.8333, 0.6667, 0.4158], ["N", 0.8333, 0.1667, 0.4158], ["Ga", 0.0, 0.5, 0.3743], ["Ga", 0.1667, 0.8333, 0.3743], ["Ga", 0.0, 0.0, 0.3743], ["Ga", 0.1667, 0.3333, 0.3743], ["Ga", 0.3333, 0.6667, 0.3743], ["Ga", 0.3333, 0.1667, 0.3743], ["Ga", 0.5, 0.5, 0.3743], ["Ga", 0.6667, 0.8333, 0.3743], ["Ga", 0.5, 0.0, 0.3743], ["Ga", 0.6667, 0.3333, 0.3743], ["Ga", 0.8333, 0.6667, 0.3743], ["Ga", 0.8333, 0.1667, 0.3743], ["N", 0.1667, 0.6667, 0.3607], ["N", 0.3333, 1.0, 0.3607], ["N", 0.1667, 0.1667, 0.3607], ["N", 0.3333, 0.5, 0.3607], ["N", 0.5, 0.8333, 0.3607], ["N", 0.5, 0.3333, 0.3607], ["N", 0.6667, 0.6667, 0.3607], ["N", 0.8333, 1.0, 0.3607], ["N", 0.6667, 0.1667, 0.3607], ["N", 0.8333, 0.5, 0.3607], ["N", 0.0, 0.8333, 0.3607], ["N", 1.0, 0.3333, 0.3607], ["H", 0.3333, 1.0, 0.3391], ["H", 0.1667, 0.1667, 0.3391], ["H", 0.3333, 0.5, 0.3391], ["H", 0.5, 0.8333, 0.3391], ["H", 0.6667, 0.6667, 0.3391], ["H", 0.6667, 0.1667, 0.3391], ["H", 0.8333, 0.5, 0.3391], ["H", 0.0, 0.8333, 0.3391], ["H", 1.0, 0.3333, 0.3391], ["Ga", 0.9988, 0.5034, 0.9996], ["Ga", 0.1664, 0.8376, 0.0005], ["Ga", 0.0019, 0.0091, 0.9967], ["Ga", 0.1711, 0.3413, 0.0014], ["Ga", 0.335, 0.6735, 0.0029], ["Ga", 0.3365, 0.1709, 0.9983], ["Ga", 0.4998, 0.5056, 0.0013], ["Ga", 0.6703, 0.8375, 0.001], ["Ga", 0.5013, 0.0033, 0.0011], ["Ga", 0.6668, 0.3372, 0.0008], ["Ga", 0.8319, 0.6683, 0.9998], ["Ga", 0.8326, 0.1707, 0.999], ["N", 0.1642, 0.6698, 0.0136], ["N", 0.3339, 0.0039, 0.0141], ["N", 0.1693, 0.1709, 0.0123], ["N", 0.3357, 0.5066, 0.0157], ["N", 0.5049, 0.8393, 0.0143], ["N", 0.4994, 0.3374, 0.0132], ["N", 0.6682, 0.6699, 0.0143], ["N", 0.8367, 0.0064, 0.013], ["N", 0.6678, 0.1704, 0.0135], ["N", 0.8342, 0.5041, 0.0143], ["N", 0.9982, 0.8395, 0.0117], ["N", 0.9999, 0.337, 0.0129], ["Ga", 0.1657, 0.6668, 0.0551], ["Ga", 0.3335, 0.0009, 0.055], ["Ga", 0.1671, 0.1665, 0.0541], ["Ga", 0.3339, 0.5005, 0.056], ["Ga", 0.5013, 0.8344, 0.0554], ["Ga", 0.4995, 0.3333, 0.0547], ["Ga", 0.667, 0.6668, 0.0552], ["Ga", 0.8347, 0.0013, 0.0544], ["Ga", 0.6673, 0.1672, 0.0549], ["Ga", 0.8336, 0.5008, 0.0551], ["Ga", 0.9994, 0.8346, 0.0541], ["Ga", 0.9997, 0.3338, 0.0546], ["N", 0.0, 0.5, 0.0686], ["N", 0.1667, 0.8333, 0.0686], ["N", 0.0, 0.0, 0.0686], ["N", 0.1667, 0.3333, 0.0686], ["N", 0.3333, 0.6667, 0.0686], ["N", 0.3333, 0.1667, 0.0686], ["N", 0.5, 0.5, 0.0686], ["N", 0.6667, 0.8333, 0.0686], ["N", 0.5, 0.0, 0.0686], ["N", 0.6667, 0.3333, 0.0686], ["N", 0.8333, 0.6667, 0.0686], ["N", 0.8333, 0.1667, 0.0686], ["Ga", 0.0, 0.5, 0.11], ["Ga", 0.1667, 0.8333, 0.11], ["Ga", 0.0, 0.0, 0.11], ["Ga", 0.1667, 0.3333, 0.11], ["Ga", 0.3333, 0.6667, 0.11], ["Ga", 0.3333, 0.1667, 0.11], ["Ga", 0.5, 0.5, 0.11], ["Ga", 0.6667, 0.8333, 0.11], ["Ga", 0.5, 0.0, 0.11], ["Ga", 0.6667, 0.3333, 0.11], ["Ga", 0.8333, 0.6667, 0.11], ["Ga", 0.8333, 0.1667, 0.11], ["N", 0.1667, 0.6667, 0.1236], ["N", 0.3333, 1.0, 0.1236], ["N", 0.1667, 0.1667, 0.1236], ["N", 0.3333, 0.5, 0.1236], ["N", 0.5, 0.8333, 0.1236], ["N", 0.5, 0.3333, 0.1236], ["N", 0.6667, 0.6667, 0.1236], ["N", 0.8333, 1.0, 0.1236], ["N", 0.6667, 0.1667, 0.1236], ["N", 0.8333, 0.5, 0.1236], ["N", 0.0, 0.8333, 0.1236], ["N", 1.0, 0.3333, 0.1236], ["Ga", 0.1667, 0.6667, 0.1651], ["Ga", 0.3333, 1.0, 0.1651], ["Ga", 0.1667, 0.1667, 0.1651], ["Ga", 0.3333, 0.5, 0.1651], ["Ga", 0.5, 0.8333, 0.1651], ["Ga", 0.5, 0.3333, 0.1651], ["Ga", 0.6667, 0.6667, 0.1651], ["Ga", 0.8333, 1.0, 0.1651], ["Ga", 0.6667, 0.1667, 0.1651], ["Ga", 0.8333, 0.5, 0.1651], ["Ga", 0.0, 0.8333, 0.1651], ["Ga", 1.0, 0.3333, 0.1651], ["N", 0.0, 0.5, 0.1786], ["N", 0.1667, 0.8333, 0.1786], ["N", 0.0, 0.0, 0.1786], ["N", 0.1667, 0.3333, 0.1786], ["N", 0.3333, 0.6667, 0.1786], ["N", 0.3333, 0.1667, 0.1786], ["N", 0.5, 0.5, 0.1786], ["N", 0.6667, 0.8333, 0.1786], ["N", 0.5, 0.0, 0.1786], ["N", 0.6667, 0.3333, 0.1786], ["N", 0.8333, 0.6667, 0.1786], ["N", 0.8333, 0.1667, 0.1786], ["Ga", 0.0, 0.5, 0.2201], ["Ga", 0.1667, 0.8333, 0.2201], ["Ga", 0.0, 0.0, 0.2201], ["Ga", 0.1667, 0.3333, 0.2201], ["Ga", 0.3333, 0.6667, 0.2201], ["Ga", 0.3333, 0.1667, 0.2201], ["Ga", 0.5, 0.5, 0.2201], ["Ga", 0.6667, 0.8333, 0.2201], ["Ga", 0.5, 0.0, 0.2201], ["Ga", 0.6667, 0.3333, 0.2201], ["Ga", 0.8333, 0.6667, 0.2201], ["Ga", 0.8333, 0.1667, 0.2201], ["N", 0.1667, 0.6667, 0.2336], ["N", 0.3333, 1.0, 0.2336], ["N", 0.1667, 0.1667, 0.2336], ["N", 0.3333, 0.5, 0.2336], ["N", 0.5, 0.8333, 0.2336], ["N", 0.5, 0.3333, 0.2336], ["N", 0.6667, 0.6667, 0.2336], ["N", 0.8333, 1.0, 0.2336], ["N", 0.6667, 0.1667, 0.2336], ["N", 0.8333, 0.5, 0.2336], ["N", 0.0, 0.8333, 0.2336], ["N", 1.0, 0.3333, 0.2336], ["H", 0.3333, 1.0, 0.2552], ["H", 0.1667, 0.1667, 0.2552], ["H", 0.3333, 0.5, 0.2552], ["H", 0.5, 0.8333, 0.2552], ["H", 0.6667, 0.6667, 0.2552], ["H", 0.6667, 0.1667, 0.2552], ["H", 0.8333, 0.5, 0.2552], ["H", 0.0, 0.8333, 0.2552], ["H", 1.0, 0.3333, 0.2552], ["O", 0.4312, 0.9746, 0.6832], ["O", 0.5103, 0.6671, 0.9184], ["O", 0.042, 0.0081, 0.636], ["O", 0.5539, 0.5531, 0.634], ["O", 0.6641, 0.8714, 0.7297], ["Ta", 0.2002, 0.1607, 0.6586], ["O", 0.8843, 0.6793, 0.8505], ["O", 0.1533, 0.4943, 0.7191], ["O", 0.8506, 0.0486, 0.8994], ["O", 0.9491, 0.1509, 0.8196], ["O", 0.489, 0.9894, 0.6338], ["O", 0.3591, 0.7027, 0.6293], ["O", 0.9191, 0.0891, 0.7056], ["O", 0.1041, 0.2517, 0.752], ["O", 0.8334, 0.1709, 0.6322], ["O", 0.3557, 0.1636, 0.9593], ["Ta", 0.9457, 0.7816, 0.8861], ["Ta", 0.5066, 0.1484, 0.6578], ["O", 0.7152, 0.9237, 0.8384], ["O", 0.4662, 0.2414, 0.8048], ["O", 0.1295, 0.8083, 0.6327], ["O", 0.486, 0.0605, 0.8639], ["O", 0.4855, 0.9987, 0.962], ["Ta", 0.301, 0.0156, 0.8739], ["O", 0.4762, 0.1092, 0.7417], ["Ta", 0.8486, 0.3602, 0.7666], ["O", 0.9313, 0.6269, 0.9065], ["O", 0.8056, 0.7076, 0.7285], ["Ta", 0.3392, 0.9918, 0.9427], ["O", 0.8054, 0.6435, 0.9602], ["Ta", 0.1712, 0.402, 0.8817], ["O", 0.7375, 0.3939, 0.8457], ["O", 0.6732, 0.2273, 0.6791], ["O", 0.2389, 0.8307, 0.7247], ["O", 0.6342, 0.4942, 0.9215], ["O", 0.4948, 0.5367, 0.9624], ["O", 0.1231, 0.9288, 0.8965], ["Ta", 0.6733, 0.7235, 0.6523], ["O", 0.1426, 0.9715, 0.6801], ["O", 0.1765, 0.2524, 0.6891], ["O", 0.2902, 0.9851, 0.7816], ["O", 0.3825, 0.1305, 0.9091], ["O", 0.6925, 0.2063, 0.7813], ["Nb", 0.6665, 0.6909, 0.9368], ["O", 0.9859, 0.3991, 0.8731], ["O", 0.2059, 0.3922, 0.9641], ["O", 0.6466, 0.2894, 0.6315], ["O", 0.5082, 0.9811, 0.8086], ["O", 0.0618, 0.3037, 0.9175], ["Ta", 0.1185, 0.6405, 0.713], ["O", 0.3234, 0.4188, 0.8592], ["O", 0.9732, 0.3406, 0.6809], ["Ta", 0.463, 0.3365, 0.9113], ["O", 0.889, 0.2861, 0.735], ["Ta", 0.2941, 0.7286, 0.8802], ["O", 0.6815, 0.354, 0.9623], ["O", 0.342, 0.6849, 0.964], ["O", 0.8683, 0.5113, 0.7973], ["O", 0.0079, 0.3717, 0.7874], ["O", 0.0186, 0.7807, 0.7746], ["O", 0.257, 0.6947, 0.6805], ["Nb", 0.8212, 0.4895, 0.9395], ["O", 0.0084, 0.0497, 0.9577], ["O", 0.4714, 0.8064, 0.8647], ["O", 0.3553, 0.1617, 0.6337], ["O", 0.9494, 0.9283, 0.8589], ["O", 0.8397, 0.7071, 0.6334], ["O", 0.9421, 0.4701, 0.6322], ["O", 0.004, 0.6728, 0.685], ["O", 0.8315, 0.1692, 0.9596], ["Ta", 0.8412, 0.3102, 0.6546], ["O", 0.5718, 0.4925, 0.8285], ["Ta", 0.8987, 0.0602, 0.8564], ["O", 0.2398, 0.5765, 0.9098], ["O", 0.4939, 0.3422, 0.8743], ["Ta", 0.009, 0.8095, 0.6601], ["Nb", 0.7682, 0.5603, 0.8224], ["O", 0.9427, 0.9556, 0.7526], ["Ta", 0.092, 0.2583, 0.7927], ["O", 0.7319, 0.4351, 0.7516], ["Nb", 0.0427, 0.2778, 0.7152], ["Ta", 0.3354, 0.0277, 0.715], ["Ta", 0.8266, 0.8976, 0.7201], ["Ta", 0.3342, 0.5431, 0.9426], ["O", 0.2845, 0.1359, 0.8492], ["O", 0.5428, 0.7517, 0.6749], ["O", 0.1811, 0.8646, 0.9617], ["Ta", 0.3953, 0.3363, 0.8345], ["O", 0.6912, 0.8571, 0.6279], ["O", 0.0751, 0.2204, 0.8671], ["O", 0.3895, 0.18, 0.6849], ["O", 0.8312, 0.8152, 0.6789], ["O", 0.7501, 0.6589, 0.7907], ["O", 0.1978, 0.289, 0.6326], ["Nb", 0.5801, 0.9738, 0.8436], ["Ta", 0.4156, 0.8064, 0.6618], ["O", 0.117, 0.0915, 0.7961], ["O", 0.6968, 0.8293, 0.9623], ["Ta", 0.8421, 0.63, 0.7591], ["O", 0.7513, 0.142, 0.8591], ["O", 0.9868, 0.5771, 0.743], ["Ta", 0.4825, 0.1096, 0.7842], ["O", 0.8062, 0.784, 0.9079], ["O", 0.3302, 0.8766, 0.9093], ["O", 0.7508, 0.3359, 0.9098], ["O", 0.9703, 0.5105, 0.9606], ["O", 0.221, 0.8249, 0.8588], ["Nb", 0.8004, 0.3228, 0.8729], ["O", 0.2105, 0.0639, 0.7343], ["Ta", 0.9372, 0.1356, 0.9336], ["O", 0.2763, 0.358, 0.8069], ["O", 0.2137, 0.5683, 0.8579], ["O", 0.324, 0.3841, 0.9124], ["Ta", 0.1117, 0.9722, 0.7687]]}, "structure_after_r2scan": {"lattice_angstrom": [[9.567, 5.524, 0.0], [-9.567, 5.524, 0.0], [0.0, 0.0, 47.205]], "sites_fractional": [["Ga", 0.9946, 0.4959, 0.5955], ["Ga", 0.1633, 0.8288, 0.5947], ["Ga", 0.0049, 1.0, 0.5967], ["Ga", 0.1711, 0.3274, 0.5965], ["Ga", 0.3328, 0.6661, 0.592], ["Ga", 0.3351, 0.1647, 0.5945], ["Ga", 0.5044, 0.5041, 0.5957], ["Ga", 0.6701, 0.8366, 0.5898], ["Ga", 0.5002, 0.9962, 0.5947], ["Ga", 0.6636, 0.329, 0.5946], ["Ga", 0.833, 0.6683, 0.5941], ["Ga", 0.835, 0.1649, 0.5942], ["N", 0.1615, 0.6617, 0.581], ["N", 0.3327, 0.9958, 0.5815], ["N", 0.1687, 0.1626, 0.5808], ["N", 0.3344, 0.4974, 0.582], ["N", 0.5009, 0.8341, 0.5793], ["N", 0.4996, 0.3347, 0.5816], ["N", 0.6677, 0.6669, 0.5796], ["N", 0.8421, 0.0037, 0.5806], ["N", 0.6667, 0.1632, 0.5807], ["N", 0.829, 0.4988, 0.5813], ["N", 0.9999, 0.8338, 0.5809], ["N", 0.0052, 0.333, 0.5823], ["Ga", 0.165, 0.6658, 0.5396], ["Ga", 0.3331, 0.9993, 0.5398], ["Ga", 0.1665, 0.1657, 0.5398], ["Ga", 0.3334, 0.4986, 0.54], ["Ga", 0.4999, 0.8342, 0.5385], ["Ga", 0.5, 0.3338, 0.5399], ["Ga", 0.6668, 0.6656, 0.5388], ["Ga", 0.8364, 0.0018, 0.5392], ["Ga", 0.6665, 0.166, 0.5395], ["Ga", 0.8327, 0.5, 0.5397], ["Ga", 0.9999, 0.8341, 0.5397], ["Ga", 0.0016, 0.3337, 0.5403], ["N", 0.0, 0.5, 0.5258], ["N", 0.1667, 0.8333, 0.5258], ["N", 0.0, 0.0, 0.5258], ["N", 0.1667, 0.3333, 0.5258], ["N", 0.3333, 0.6667, 0.5258], ["N", 0.3333, 0.1667, 0.5258], ["N", 0.5, 0.5, 0.5258], ["N", 0.6667, 0.8333, 0.5258], ["N", 0.5, 0.0, 0.5258], ["N", 0.6667, 0.3333, 0.5258], ["N", 0.8333, 0.6667, 0.5258], ["N", 0.8333, 0.1667, 0.5258], ["Ga", 0.0, 0.5, 0.4843], ["Ga", 0.1667, 0.8333, 0.4843], ["Ga", 0.0, 0.0, 0.4843], ["Ga", 0.1667, 0.3333, 0.4843], ["Ga", 0.3333, 0.6667, 0.4843], ["Ga", 0.3333, 0.1667, 0.4843], ["Ga", 0.5, 0.5, 0.4843], ["Ga", 0.6667, 0.8333, 0.4843], ["Ga", 0.5, 0.0, 0.4843], ["Ga", 0.6667, 0.3333, 0.4843], ["Ga", 0.8333, 0.6667, 0.4843], ["Ga", 0.8333, 0.1667, 0.4843], ["N", 0.1667, 0.6667, 0.4708], ["N", 0.3333, 1.0, 0.4708], ["N", 0.1667, 0.1667, 0.4708], ["N", 0.3333, 0.5, 0.4708], ["N", 0.5, 0.8333, 0.4708], ["N", 0.5, 0.3333, 0.4708], ["N", 0.6667, 0.6667, 0.4708], ["N", 0.8333, 1.0, 0.4708], ["N", 0.6667, 0.1667, 0.4708], ["N", 0.8333, 0.5, 0.4708], ["N", 0.0, 0.8333, 0.4708], ["N", 1.0, 0.3333, 0.4708], ["Ga", 0.1667, 0.6667, 0.4293], ["Ga", 0.3333, 1.0, 0.4293], ["Ga", 0.1667, 0.1667, 0.4293], ["Ga", 0.3333, 0.5, 0.4293], ["Ga", 0.5, 0.8333, 0.4293], ["Ga", 0.5, 0.3333, 0.4293], ["Ga", 0.6667, 0.6667, 0.4293], ["Ga", 0.8333, 1.0, 0.4293], ["Ga", 0.6667, 0.1667, 0.4293], ["Ga", 0.8333, 0.5, 0.4293], ["Ga", 0.0, 0.8333, 0.4293], ["Ga", 1.0, 0.3333, 0.4293], ["N", 0.0, 0.5, 0.4158], ["N", 0.1667, 0.8333, 0.4158], ["N", 0.0, 0.0, 0.4158], ["N", 0.1667, 0.3333, 0.4158], ["N", 0.3333, 0.6667, 0.4158], ["N", 0.3333, 0.1667, 0.4158], ["N", 0.5, 0.5, 0.4158], ["N", 0.6667, 0.8333, 0.4158], ["N", 0.5, 0.0, 0.4158], ["N", 0.6667, 0.3333, 0.4158], ["N", 0.8333, 0.6667, 0.4158], ["N", 0.8333, 0.1667, 0.4158], ["Ga", 0.0, 0.5, 0.3743], ["Ga", 0.1667, 0.8333, 0.3743], ["Ga", 0.0, 0.0, 0.3743], ["Ga", 0.1667, 0.3333, 0.3743], ["Ga", 0.3333, 0.6667, 0.3743], ["Ga", 0.3333, 0.1667, 0.3743], ["Ga", 0.5, 0.5, 0.3743], ["Ga", 0.6667, 0.8333, 0.3743], ["Ga", 0.5, 0.0, 0.3743], ["Ga", 0.6667, 0.3333, 0.3743], ["Ga", 0.8333, 0.6667, 0.3743], ["Ga", 0.8333, 0.1667, 0.3743], ["N", 0.1667, 0.6667, 0.3607], ["N", 0.3333, 1.0, 0.3607], ["N", 0.1667, 0.1667, 0.3607], ["N", 0.3333, 0.5, 0.3607], ["N", 0.5, 0.8333, 0.3607], ["N", 0.5, 0.3333, 0.3607], ["N", 0.6667, 0.6667, 0.3607], ["N", 0.8333, 1.0, 0.3607], ["N", 0.6667, 0.1667, 0.3607], ["N", 0.8333, 0.5, 0.3607], ["N", 0.0, 0.8333, 0.3607], ["N", 1.0, 0.3333, 0.3607], ["H", 0.3333, 1.0, 0.3391], ["H", 0.1667, 0.1667, 0.3391], ["H", 0.3333, 0.5, 0.3391], ["H", 0.5, 0.8333, 0.3391], ["H", 0.6667, 0.6667, 0.3391], ["H", 0.6667, 0.1667, 0.3391], ["H", 0.8333, 0.5, 0.3391], ["H", 0.0, 0.8333, 0.3391], ["H", 1.0, 0.3333, 0.3391], ["Ga", 0.9983, 0.5023, 0.9996], ["Ga", 0.1647, 0.8345, 0.0018], ["Ga", 0.9999, 0.0037, 0.997], ["Ga", 0.1682, 0.3375, 0.0012], ["Ga", 0.333, 0.6687, 0.0012], ["Ga", 0.3353, 0.1671, 0.9989], ["Ga", 0.4987, 0.5048, 0.0012], ["Ga", 0.6695, 0.8351, 0.9996], ["Ga", 0.4994, 0.9989, 0.0004], ["Ga", 0.6665, 0.3351, 0.0001], ["Ga", 0.8311, 0.6668, 0.0006], ["Ga", 0.8337, 0.1686, 0.9978], ["N", 0.1644, 0.6671, 0.0138], ["N", 0.3342, 0.0011, 0.0145], ["N", 0.1675, 0.1673, 0.0122], ["N", 0.333, 0.5028, 0.0153], ["N", 0.5028, 0.8345, 0.0134], ["N", 0.4994, 0.3359, 0.0129], ["N", 0.6674, 0.6689, 0.0142], ["N", 0.8351, 0.0039, 0.0126], ["N", 0.6671, 0.1672, 0.0124], ["N", 0.8327, 0.5018, 0.0143], ["N", 0.9969, 0.8368, 0.0126], ["N", 0.9979, 0.335, 0.0127], ["Ga", 0.166, 0.6662, 0.0551], ["Ga", 0.3339, 0.0006, 0.0552], ["Ga", 0.1667, 0.1661, 0.0542], ["Ga", 0.3334, 0.5003, 0.0557], ["Ga", 0.5008, 0.8335, 0.0548], ["Ga", 0.4996, 0.3334, 0.0546], ["Ga", 0.6669, 0.6671, 0.0552], ["Ga", 0.834, 0.0009, 0.0541], ["Ga", 0.6672, 0.1666, 0.0544], ["Ga", 0.8333, 0.5003, 0.0551], ["Ga", 0.999, 0.8342, 0.0545], ["Ga", 0.9992, 0.3334, 0.0545], ["N", 0.0, 0.5, 0.0686], ["N", 0.1667, 0.8333, 0.0686], ["N", 0.0, 0.0, 0.0686], ["N", 0.1667, 0.3333, 0.0686], ["N", 0.3333, 0.6667, 0.0686], ["N", 0.3333, 0.1667, 0.0686], ["N", 0.5, 0.5, 0.0686], ["N", 0.6667, 0.8333, 0.0686], ["N", 0.5, 0.0, 0.0686], ["N", 0.6667, 0.3333, 0.0686], ["N", 0.8333, 0.6667, 0.0686], ["N", 0.8333, 0.1667, 0.0686], ["Ga", 0.0, 0.5, 0.11], ["Ga", 0.1667, 0.8333, 0.11], ["Ga", 0.0, 0.0, 0.11], ["Ga", 0.1667, 0.3333, 0.11], ["Ga", 0.3333, 0.6667, 0.11], ["Ga", 0.3333, 0.1667, 0.11], ["Ga", 0.5, 0.5, 0.11], ["Ga", 0.6667, 0.8333, 0.11], ["Ga", 0.5, 0.0, 0.11], ["Ga", 0.6667, 0.3333, 0.11], ["Ga", 0.8333, 0.6667, 0.11], ["Ga", 0.8333, 0.1667, 0.11], ["N", 0.1667, 0.6667, 0.1236], ["N", 0.3333, 1.0, 0.1236], ["N", 0.1667, 0.1667, 0.1236], ["N", 0.3333, 0.5, 0.1236], ["N", 0.5, 0.8333, 0.1236], ["N", 0.5, 0.3333, 0.1236], ["N", 0.6667, 0.6667, 0.1236], ["N", 0.8333, 1.0, 0.1236], ["N", 0.6667, 0.1667, 0.1236], ["N", 0.8333, 0.5, 0.1236], ["N", 0.0, 0.8333, 0.1236], ["N", 1.0, 0.3333, 0.1236], ["Ga", 0.1667, 0.6667, 0.1651], ["Ga", 0.3333, 1.0, 0.1651], ["Ga", 0.1667, 0.1667, 0.1651], ["Ga", 0.3333, 0.5, 0.1651], ["Ga", 0.5, 0.8333, 0.1651], ["Ga", 0.5, 0.3333, 0.1651], ["Ga", 0.6667, 0.6667, 0.1651], ["Ga", 0.8333, 1.0, 0.1651], ["Ga", 0.6667, 0.1667, 0.1651], ["Ga", 0.8333, 0.5, 0.1651], ["Ga", 0.0, 0.8333, 0.1651], ["Ga", 1.0, 0.3333, 0.1651], ["N", 0.0, 0.5, 0.1786], ["N", 0.1667, 0.8333, 0.1786], ["N", 0.0, 0.0, 0.1786], ["N", 0.1667, 0.3333, 0.1786], ["N", 0.3333, 0.6667, 0.1786], ["N", 0.3333, 0.1667, 0.1786], ["N", 0.5, 0.5, 0.1786], ["N", 0.6667, 0.8333, 0.1786], ["N", 0.5, 0.0, 0.1786], ["N", 0.6667, 0.3333, 0.1786], ["N", 0.8333, 0.6667, 0.1786], ["N", 0.8333, 0.1667, 0.1786], ["Ga", 0.0, 0.5, 0.2201], ["Ga", 0.1667, 0.8333, 0.2201], ["Ga", 0.0, 0.0, 0.2201], ["Ga", 0.1667, 0.3333, 0.2201], ["Ga", 0.3333, 0.6667, 0.2201], ["Ga", 0.3333, 0.1667, 0.2201], ["Ga", 0.5, 0.5, 0.2201], ["Ga", 0.6667, 0.8333, 0.2201], ["Ga", 0.5, 0.0, 0.2201], ["Ga", 0.6667, 0.3333, 0.2201], ["Ga", 0.8333, 0.6667, 0.2201], ["Ga", 0.8333, 0.1667, 0.2201], ["N", 0.1667, 0.6667, 0.2336], ["N", 0.3333, 1.0, 0.2336], ["N", 0.1667, 0.1667, 0.2336], ["N", 0.3333, 0.5, 0.2336], ["N", 0.5, 0.8333, 0.2336], ["N", 0.5, 0.3333, 0.2336], ["N", 0.6667, 0.6667, 0.2336], ["N", 0.8333, 1.0, 0.2336], ["N", 0.6667, 0.1667, 0.2336], ["N", 0.8333, 0.5, 0.2336], ["N", 0.0, 0.8333, 0.2336], ["N", 1.0, 0.3333, 0.2336], ["H", 0.3333, 1.0, 0.2552], ["H", 0.1667, 0.1667, 0.2552], ["H", 0.3333, 0.5, 0.2552], ["H", 0.5, 0.8333, 0.2552], ["H", 0.6667, 0.6667, 0.2552], ["H", 0.6667, 0.1667, 0.2552], ["H", 0.8333, 0.5, 0.2552], ["H", 0.0, 0.8333, 0.2552], ["H", 1.0, 0.3333, 0.2552], ["O", 0.4035, 0.9597, 0.6832], ["O", 0.493, 0.6598, 0.9168], ["O", 0.0375, 0.0035, 0.6366], ["O", 0.5478, 0.5493, 0.634], ["O", 0.6352, 0.851, 0.7289], ["Ta", 0.1914, 0.156, 0.6598], ["O", 0.8308, 0.6512, 0.8495], ["O", 0.1328, 0.474, 0.7223], ["O", 0.8293, 0.0257, 0.8988], ["O", 0.8687, 0.0607, 0.8146], ["O", 0.4836, 0.9848, 0.6348], ["O", 0.3464, 0.6971, 0.6296], ["O", 0.8942, 0.0711, 0.708], ["O", 0.0655, 0.2228, 0.7555], ["O", 0.83, 0.1672, 0.6335], ["O", 0.3515, 0.1458, 0.9605], ["Ta", 0.927, 0.7621, 0.8837], ["Ta", 0.4916, 0.1372, 0.6592], ["O", 0.6477, 0.8609, 0.8464], ["O", 0.4133, 0.1969, 0.8075], ["O", 0.1252, 0.804, 0.6331], ["O", 0.4214, 0.008, 0.8623], ["O", 0.4742, 0.9783, 0.9613], ["Ta", 0.2488, 0.9879, 0.8771], ["O", 0.4289, 0.0817, 0.7435], ["Ta", 0.7999, 0.3188, 0.7699], ["O", 0.9204, 0.6073, 0.9049], ["O", 0.7678, 0.6805, 0.7287], ["Ta", 0.3252, 0.9745, 0.9434], ["O", 0.8067, 0.6436, 0.9609], ["Ta", 0.1054, 0.3636, 0.8785], ["O", 0.7181, 0.3692, 0.847], ["O", 0.6573, 0.2132, 0.68], ["O", 0.2103, 0.808, 0.7239], ["O", 0.6356, 0.4973, 0.9216], ["O", 0.4919, 0.5402, 0.963], ["O", 0.0821, 0.9241, 0.9006], ["Ta", 0.6648, 0.7185, 0.6526], ["O", 0.1302, 0.9601, 0.6814], ["O", 0.1484, 0.2328, 0.6901], ["O", 0.2438, 0.939, 0.7828], ["O", 0.3535, 0.1031, 0.9094], ["O", 0.6421, 0.1651, 0.7827], ["Nb", 0.6453, 0.6802, 0.9353], ["O", 0.9085, 0.3427, 0.8908], ["O", 0.1878, 0.3715, 0.9632], ["O", 0.6407, 0.2848, 0.6329], ["O", 0.4648, 0.9365, 0.8082], ["O", 0.0764, 0.2559, 0.9131], ["Ta", 0.0951, 0.6159, 0.7123], ["O", 0.2703, 0.3824, 0.8632], ["O", 0.9491, 0.3348, 0.6844], ["Ta", 0.4762, 0.3155, 0.9111], ["O", 0.8633, 0.2663, 0.738], ["Ta", 0.2141, 0.6845, 0.8823], ["O", 0.6795, 0.3492, 0.9613], ["O", 0.3245, 0.6591, 0.9626], ["O", 0.829, 0.4751, 0.7969], ["O", 0.9479, 0.3158, 0.7927], ["O", 0.9717, 0.7443, 0.7768], ["O", 0.2452, 0.6735, 0.6817], ["Nb", 0.8178, 0.5003, 0.9403], ["O", 0.9967, 0.0229, 0.9576], ["O", 0.376, 0.7473, 0.8618], ["O", 0.3493, 0.1564, 0.6341], ["O", 0.9248, 0.9086, 0.8579], ["O", 0.833, 0.7036, 0.6333], ["O", 0.936, 0.4619, 0.6327], ["O", 0.9893, 0.6583, 0.6831], ["O", 0.8441, 0.1668, 0.9581], ["Ta", 0.8273, 0.3035, 0.6551], ["O", 0.5264, 0.454, 0.8279], ["Ta", 0.8381, 0.0111, 0.8539], ["O", 0.2095, 0.5407, 0.9087], ["O", 0.4614, 0.3165, 0.8732], ["Ta", 0.9991, 0.8003, 0.6599], ["Nb", 0.7234, 0.5235, 0.8223], ["O", 0.9015, 0.9278, 0.7552], ["Ta", 0.0361, 0.2066, 0.7956], ["O", 0.6987, 0.3997, 0.7505], ["Nb", 0.0145, 0.2596, 0.718], ["Ta", 0.2943, 0.0033, 0.7149], ["Ta", 0.7985, 0.8761, 0.721], ["Ta", 0.3175, 0.5163, 0.9405], ["O", 0.2348, 0.1098, 0.8524], ["O", 0.5333, 0.7463, 0.6747], ["O", 0.1692, 0.8509, 0.963], ["Ta", 0.3488, 0.302, 0.8364], ["O", 0.6879, 0.8547, 0.6285], ["O", 0.9929, 0.2105, 0.8559], ["O", 0.3695, 0.1689, 0.6859], ["O", 0.8215, 0.8063, 0.6797], ["O", 0.7032, 0.6135, 0.7897], ["O", 0.1955, 0.2872, 0.6337], ["Nb", 0.5146, 0.9201, 0.8445], ["Ta", 0.3998, 0.7949, 0.6628], ["O", 0.0838, 0.0532, 0.7991], ["O", 0.6917, 0.8267, 0.9609], ["Ta", 0.8045, 0.5951, 0.758], ["O", 0.6891, 0.0941, 0.8583], ["O", 0.9575, 0.5659, 0.7399], ["Ta", 0.432, 0.0691, 0.7857], ["O", 0.7892, 0.761, 0.9065], ["O", 0.2826, 0.844, 0.9095], ["O", 0.6446, 0.2781, 0.9077], ["O", 0.9644, 0.512, 0.9609], ["O", 0.1298, 0.7873, 0.8642], ["Nb", 0.7366, 0.27, 0.8758], ["O", 0.165, 0.0274, 0.7358], ["Ta", 0.93, 0.1067, 0.9324], ["O", 0.2204, 0.3166, 0.8109], ["O", 0.1091, 0.5231, 0.8599], ["O", 0.3525, 0.3714, 0.9209], ["Ta", 0.0683, 0.9351, 0.7706]]}, "definitions": "The barrier for holes is the channel's valence edge less the insulator's, and that for electrons is the insulator's conduction edge less the channel's. By our own rule, the glass's valence edge passes over one filled level for every 20 anions, which in oxides usually puts it 0.2 to 0.7 eV under the highest, and with nitrogen can put it further. Its conduction edge passes over up to as many empty levels that are spread over fewer than ten atoms.", "run_times": ["r²SCAN and HSE06 on the channel's crystal (4 atoms): 11 s on 16 vCPUs (Intel Xeon).", "melt, quench and vibrations of the glass with PET-MAD, 6 runs (105 atoms): 1,730 to 3,274 s each on 4 vCPUs (AMD EPYC).", "r²SCAN relaxation of the glass in the DFT code, 6 runs (105 atoms): 394 to 1,027 s each on 16 vCPUs (Intel Xeon).", "levels of the glass in the DFT code, once with HSE06 and twice with dielectric-dependent PBE0, 6 runs (105 atoms): 296 to 383 s each on 16 vCPUs (AMD EPYC).", "melt and quench of the insulator on the channel with PET-MAD, 10 runs (282 atoms): 1,090 to 1,834 s each on 16 vCPUs (AMD EPYC, Intel Xeon).", "r²SCAN relaxation of the stack in the DFT code, 10 runs (372 atoms): 410 to 1,244 s each on 16 vCPUs (AMD EPYC, Intel Xeon)."]}